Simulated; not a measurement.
{"formula": "ZnTe", "space_group": "F-43m", "property": "the electronic and static permittivities, Born charges and optical vibrations at Γ", "method": {"name": "the dielectric response, starting from the crystal as relaxed in RPBE", "program": "our DFT code", "run_in": "RPBE", "as_run": ["Our DFT code calculated the response to a field and the vibrations at Γ by perturbation theory in RPBE, for the relaxed crystal. The k-mesh may be coarse for the vibrations. It wasn't refined further, since a small error in their forces would change the static permittivity by under 4%."], "by_quantity": ["birefringence: RPBE, of the electrons alone, at long wavelengths; in size", "refractive index: RPBE, of the electrons alone, at long wavelengths"], "in_general": "Perturbation theory gives the electronic permittivity and, except in most magnets, the Born charges. Where it can't take the ground state's functional, another stands in. Harmonic vibrations give the ions' part. Against measurements, r²SCAN's electronic permittivity was typically 5% off (HSE06's 2%), at worst 31% high or 66% low, and the top frequency 3%. Across 120 crystals, r²SCAN's static permittivity was typically 4% off below 20, and 21% above. Our DFT code gives the electrons' response and force constants. A repeat uses VASP. Our own scripts take slopes where runs give only forces or Berry phases, impose symmetry and sum rules, find the modes, and apply Gonze and Lee's formulas.", "caveats": ["In our tests r²SCAN's ε∞ was 7% above measurement in GaAs, but 29% in Cu₂O, whose band edge has d states."]}, "notes": ["Our DFT code calculated the response to a field and the vibrations at Γ by perturbation theory in RPBE, for the relaxed crystal. The k-mesh may be coarse for the vibrations. It wasn't refined further, since a small error in their forces would change the static permittivity by under 4%."], "caution": "Some of these results are doubtful; see the notes after them.", "values": {"electronic_permittivity": 8.89, "static_permittivity": 12.4, "refractive_index": 2.981, "birefringence": 0, "lowest_optical_vibration_at_Γ_in_cm⁻¹": 158, "highest_vibration_at_Γ_without_the_longitudinal_shift_in_cm⁻¹": 158, "highest_vibration_at_Γ_with_the_longitudinal_shift_in_cm⁻¹": 187}, "structure": {"cell": {"a": 6.266}, "sites": [["Zn", "4a", 0, 0, 0], ["Te", "4c", 0.25, 0.25, 0.25]], "relaxed_in": "RPBE", "starting_structure": "a measured one from the Crystallography Open Database"}, "notes_on_the_results": {"notes": ["Electronic permittivity ε∞, with the ions held: 8.89. Well below the gap and above the vibrations, the mean gives a refractive index of 2.981. In RPBE, whose gaps are usually too narrow, the least direct gap is only 1.03 eV, so the index and the figures that follow from it may be too large. In our tests r²SCAN's ε∞ was 7% above measurement in GaAs, but 29% in Cu₂O, whose band edge has d states.", "Born charges in e, as means over directions: Zn +2.18, Te −2.18.", "Static permittivity, with the ions free and the cell held: 12.4. The ions' part comes from the vibration at 158 cm⁻¹, whose kinetic energy is 66% Zn and 34% Te.", "Optical vibrations at Γ, without the longitudinal shift, in cm⁻¹: 158* (×3). Those marked * are infrared-active. With the field that a long polar wave brings, the highest frequency in any direction is 187 cm⁻¹."], "on_the_method": {"caveats": ["In RPBE, whose gaps are usually too narrow, the least direct gap is only 1.03 eV, so the index and the figures that follow from it may be too large."]}}, "run_times": {"this_calculation": ["Our DFT code, RPBE DFPT Γ-point phonons, permittivity and Born charges with their ground state (2 atoms, 7×7×7 k-mesh, 10×10×10 non-uniform k-mesh for the field's response in a reduced basis): 18 s on 4 vCPUs (Intel Xeon)."]}}